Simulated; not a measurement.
{"formula": "K2BaCr2O8", "space_group": "R-3m", "property": "dielectric response", "method": {"name": "r²SCAN perturbation theory, at 0 K", "program": "dft"}, "notes": ["The indices and the reflectance, at normal incidence, hold well below the gap and above the vibrations, and the polarisability is by Clausius and Mossotti's relation. A single permittivity is a mean over directions, and the single index and the reflectance follow from the mean electronic permittivity. The principal indices are listed lowest first, and the birefringence is their spread.", "Tensors have x along a and y in the plane of a and b, and a Born tensor is that of the atom at its site's listed position, with a row for each direction of the field. An element's sites are numbered in the structure's order.", "The listed frequencies are harmonic, at Γ and transverse, with each degenerate set given once. Stability away from Γ wasn't calculated.", "The remaining notes are on the crystal's structure and ground state.", "In a chromate or an alkali metal's vanadate, the gap in r²SCAN can be too wide, as four were by 15 to 23% in our tests."], "caution": "Some of these results are doubtful; see the notes after them.", "structure": {"cell": {"a": 5.698, "c": 21.536}, "sites": [["K", "6c", 0, 0, 0.2011], ["Ba", "3a", 0, 0, 0], ["Cr", "6c", 0, 0, 0.4062], ["O", "6c", 0, 0, 0.33], ["O", "18h", 0.157, 0.843, 0.5688]], "relaxed_in": "r²SCAN", "starting_structure": "a calculated one from the Materials Cloud three-dimensional crystals database, as copied in the data set Massive Atomic Diversity"}, "values": {"static_permittivity": null, "electronic_permittivity": 3.07, "ionic_permittivity": null, "refractive_index": 1.75, "principal_refractive_indices": [1.703, 1.777, 1.777], "birefringence": 0.075, "reflectance_below_the_gap": 0.075, "electronic_polarisability_Å3_per_formula_unit": 19.7, "static_permittivity_tensor": null, "electronic_permittivity_tensor": [[3.16, 0, 0], [0, 3.16, 0], [0, 0, 2.9]], "born_charges_e": [{"site": "K", "mean": 1.36, "tensor": [[1.27, 0, 0], [0, 1.27, 0], [0, 0, 1.54]]}, {"site": "Ba", "mean": 2.73, "tensor": [[3.04, 0, 0], [0, 3.04, 0], [0, 0, 2.1]]}, {"site": "Cr", "mean": 2.87, "tensor": [[3.0, 0, 0], [0, 3.0, 0], [0, 0, 2.6]]}, {"site": "O1", "mean": -1.21, "tensor": [[-0.72, 0, 0], [0, -0.72, 0], [0, 0, -2.18]]}, {"site": "O2", "mean": -1.46, "tensor": [[-2.2, 0.88, 0.33], [0.88, -1.19, -0.19], [0.35, -0.2, -1.0]]}], "infrared_active_frequencies_cm-1": [29, 117, 149, 155, 159, 372, 398, 412, 914, 915, 929], "permittivity_that_each_adds": null, "other_optical_frequencies_cm-1": [93, 102, 106, 128, 130, 154, 158, 365, 416, 433, 913, 914, 945], "highest_polar_longitudinal_frequency_cm-1": 986}, "ground_state": {"method": "r²SCAN", "program": "dft", "energy_above_hull_meV_per_atom": 0, "magnetic_order": "none"}, "notes_on_the_results": {"notes": ["The static permittivity is too unsure to count as a result. It rests on a polar vibration so soft, at 29 cm⁻¹, that a small error in the forces would change it by more than a fifth. As calculated, the static permittivity would be 24.5 in the plane of a and b and 5.92 along c, with a mean of 18.3. The polar vibrations' mean frequency, weighted by what each adds and taken over inverse squares, is only roughly 33 cm⁻¹.", "The lowest optical vibration's kinetic energy is 48% Ba and 42% O, and the highest one's 67% O and 33% Cr.", "The structure's symmetry forbids piezoelectricity."], "on_the_method": {"known_error": "In our tests against measurements, in r²SCAN, electronic permittivities under 5, in transition metals' compounds, were typically 10% off (4 crystals)."}}, "run_times": {"this_property": ["r²SCAN DFPT Γ-point phonons, permittivity and Born charges with their ground state (13 atoms, 4×4×4 k-mesh, further k-points of its own for the field's response): 18 s on 16 vCPUs (Intel Xeon)."]}}